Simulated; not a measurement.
{"formula": "Ca5Pd2Pt", "space_group": "I4/mcm", "property": "optical response and colour of a metal", "method": {"name": "r²SCAN", "program": "dft", "known_error": "In our tests on 21 metals, its reflectance near 633 nm missed the measured one by 4 percentage points in the median, but by 19 to 28 in copper, TiN and AuAl₂, and in an earlier test by 38 in VN."}, "notes": ["The spectrum is that of independent particles, without local fields or spin–orbit coupling. The free electrons' damping isn't calculated, but taken as 0.1 eV. The transitions between bands are smeared by 0.1 eV, and their lifetimes, which would smooth peaks and dips, are left out.", "A reflectance is a flat surface's at normal incidence, and the colour is that of its mirror reflection in daylight. They and ε are means over polarisations. The film is free-standing and has that mean ε, and the sunlight is AM1.5G. The sphere is far smaller than the wavelength, and a value for a range is a mean over photon energy.", "The lowest plasmon is taken as the first energy at which ε₁ rises through zero with an ε₂ under 2, or under 5 if that zero is sharp. The strongest peak of energy loss can lie far higher. Over 8 eV ε₁ often grazes zero, so the plasmon can be many eV wide, and another zero could have counted. Its energy hasn't been tested against measurement."], "values": {"unscreened_plasma_energy_of_free_electrons_eV": 2.43, "least_unscreened_plasma_energy_over_polarisations_eV": 2.27, "polarisation_of_plasmon_and_onset": "along c", "lowest_plasmon_eV": 9.67, "interband_onset_eV": null, "reflectance_percent": {"450 nm": 44, "550 nm": 52, "633 nm": 60, "650 nm": 59}, "permittivity_at_633_nm": {"ε1": -6.9, "ε2": 12}, "interband_ε2": {"0.5 eV": 70, "0.75 eV": 36, "1 eV": 29, "1.25 eV": 23, "1.5 eV": 19, "2 eV": 11, "3 eV": 6.3, "5 eV": 4.1}, "plasmonic_quality_−ε1/ε2_at_633_nm": 0.56, "colour_CIELAB": {"L*": 78, "a*": 4, "b*": 11, "C*": 12}, "sunlight_absorbed_by_an_opaque_piece_percent": 42, "daylight_through_a_10_nm_film_percent": 43, "width_of_hyperbolic_range_eV": 0.0, "absorption_of_a_small_sphere_in_water_um2_per_um3": {"400 to 700 nm": 31, "700 to 1350 nm": 7.0}, "mean_interband_ε2_from_800_to_2500_nm": 32}, "structure": {"cell": {"a": 7.551, "c": 14.318}, "sites": [["Ca", "4c", 0, 0, 0], ["Ca", "16l", 0.1734, 0.6734, 0.1445], ["Pd", "8h", 0.3747, 0.8747, 0], ["Pt", "4a", 0, 0, 0.25]], "relaxed_in": "r²SCAN", "starting_structure": "a calculated one from the Alexandria database"}, "ground_state": {"method": "r²SCAN", "program": "dft", "energy_above_hull_meV_per_atom": 21, "magnetic_order": "none"}, "notes_on_the_results": {"notes": ["The free electrons' plasma energy is 2.43 eV (2.3 across c and 2.7 along c). The plasmon is given for light polarised along c, where the crystal conducts best. That polarisation's ε₁ first rises through zero at 2.51 eV, but with an ε₂ of 8.1 that is too damped to count as a plasmon. The lowest zero that is sharp, or has little loss, is the plasmon at 9.67 eV.", "For light polarised along c, the ε₂ of the transitions between bands is already over 1 at 0.3 eV, the lowest energy that is looked at, so no onset is given. A clear window, in which it stays under 1 just above the plasmon, is looked for only where the plasmon lies under 5 eV.", "The absorption of a small sphere of it in water has no strong, clear peak between 0.5 and 5 eV, but rises to 112 μm² per μm³ by 5 eV. The sphere's plasmon needs ε₁ near −3.5 and a small ε₂.", "From 3.81 eV to 4.08 eV, ε₁ is negative for one polarisation and positive for another, and that is the widest of several such stretches. But to count as hyperbolic it has to be larger in size than ε₂ in both, and no such range is 0.05 eV wide. Within that stretch it comes nearest at 3.96 eV, where ε is −0.43 + 6.4i across c and 0.21 + 5.9i along c."]}, "run_times": {"this_property": ["r²SCAN single point with independent-particle optics (16 atoms, 147 k-points, 299 bands, k·p interpolation between the k-points): 5.6 min on 4 vCPUs (Intel Xeon)."]}}